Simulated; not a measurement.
{"formula": "MoS2", "space_group": "R3m", "property": "self-trapping of a carrier as a small polaron", "of": {"carrier": "electron"}, "method": {"name": "r²SCAN+rVV10 supercell at one k-point, searched from several distortions in PBEsol, with the carrier's self-interaction avoided by taking its energy from an orbital of the distorted, neutral cell and its forces from a run with a twentieth of it", "program": "VASP 6.6.1, with our DFT code for the permittivities", "known_error": "In 34 cases in oxides and halides, of which only three were free holes, it agreed with measurement on whether a carrier traps itself."}, "notes": ["A starting distortion around a single atom was calculated for Mo, and for no other element."], "caution": "The crystal's structure or ground state is in some doubt; see the notes after the results.", "values": {"trapping_energy_eV": 0.0}, "structure": {"cell": {"a": 3.175, "c": 18.582}, "sites": [["Mo", "3a", 0, 0, 0], ["S", "3a", 0, 0, 0.2497], ["S", "3a", 0, 0, 0.417]], "relaxed_in": "r²SCAN+rVV10", "starting_structure": "a measured one from the Crystallography Open Database"}, "ground_state": {"method": "r²SCAN+rVV10", "program": "our DFT code", "energy_above_hull_meV_per_atom": 0, "magnetic_order": "none"}, "notes_on_the_results": {"notes": ["The supercell has 48 atoms, and its images lie 9.6 Å apart. In that cell, at one mean-value k-point, away from Γ, VASP relaxed two starting distortions with PBEsol, in which none bound the electron, and then the likeliest of them with r²SCAN+rVV10. In r²SCAN+rVV10, at that k-point, the undistorted cell's lowest empty orbital is 78% on Mo and 22% on S, counting only what lies within spheres about the atoms, which would miss much of it if it is s-like.", "No self-trapped electron was found. From the likeliest starting structure it spread too far to count as localised in both functionals, even when the forces that it exerts on the atoms were artificially increased. So the trapping energy is given as 0. A large polaron, wider than the cell, isn't ruled out.", "The remaining notes are on the crystal's structure and ground state.", "At its size, the gap in r²SCAN+rVV10 is typically 20 to 40% too narrow, by our tests, and can be under half the real one."]}, "run_times": {"this_property": ["Our DFT code, r²SCAN single point, 2 runs (3 atoms): 2 s (196 k-points) and 3 s (722 k-points) on 4 vCPUs (AMD EPYC).", "Our DFT code, r²SCAN single point with band energies, 2 runs (3 atoms, 196 k-points): 6 s (bands at 38 k-points) and 9 s (bands at 151 k-points) on 4 vCPUs (AMD EPYC).", "Our DFT code, r²SCAN DFPT Γ-point phonons, permittivity and Born charges with their ground state (3 atoms, 338 k-points, further k-points of its own for the field's response): 28 s on 4 vCPUs (AMD EPYC)."]}}